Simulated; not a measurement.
{"series": "Permittivity and gap: perovskite ATiO₃, as a (001) film clamped to the lattice of LaNiO₃", "what_changes": "A", "about": "These values are gathered from the members' own records, and the series may have further members that aren't given here. A pair of members is compared in the methods that have both. The methods disagree on it if two put it in opposite orders, each by more than any stated margin, and it's otherwise too close to tell if one is within that margin. Signs are counted likewise. A percentage is null where the mean size is within the margin. Agreement between methods doesn't show that they're right.", "quantities": [{"quantity": "1000 over the static permittivity normal to the film", "methods_and_checks": [{"for": ["Ba"], "about": "DFT in VASP at 0 K, in small ordered cells, from structures that the learned potential PET-MAD proposed. Each functional has its own relaxations. A ferroelectric cell's permittivity is that of one frozen domain. So a dopant or strain that makes it more polar can lower it here, and yet raise it at room temperature, by bringing the Curie point nearer. No such permittivity has a check against measurements. Of the checks against measurements that bear on such cells, r²SCAN+rVV10 passed 2 and missed 3, as the members' records say."}, {"for": ["Ca"], "about": "DFT in VASP at 0 K, in small ordered cells, from structures that the learned potential PET-MAD proposed. Each functional has its own relaxations. A ferroelectric cell's permittivity is that of one frozen domain. So a dopant or strain that makes it more polar can lower it here, and yet raise it at room temperature, by bringing the Curie point nearer. No such permittivity has a check against measurements. Of the checks against measurements that bear on such cells, r²SCAN+rVV10 passed 2 and missed 3, as the members' records say. Undoped CaTiO₃'s permittivity in r²SCAN+rVV10 is about 290 to 590 along its axes, against a measured 170 at room temperature (quoted by Železný and others)."}, {"for": ["Sr"], "about": "DFT in VASP at 0 K, in small ordered cells, from structures that the learned potential PET-MAD proposed. Each functional has its own relaxations. A ferroelectric cell's permittivity is that of one frozen domain. So a dopant or strain that makes it more polar can lower it here, and yet raise it at room temperature, by bringing the Curie point nearer. No such permittivity has a check against measurements. Of the checks against measurements that bear on such cells, r²SCAN+rVV10 passed 2 and missed 3, as the members' records say. Undoped SrTiO₃ is slightly ferroelectric here in r²SCAN+rVV10 and PBEsol, but not in the LDA, so a change that undoes this can raise its permittivity. The real crystal isn't polar even when cold, because of its ions' quantum motion, which is left out here."}], "agreement": {"margin": 0.6, "all methods": {"on_each_pair's_order": {"agree": 3, "disagree": 0}}, "LDA against r²SCAN+rVV10": {"on_each_pair's_order": {"agree": 3, "disagree": 0}, "mean_difference": -2.13, "mean_absolute_difference_as_percent_of_the_mean_size": 14.0}}}, {"quantity": "1000 over the mean static permittivity"}, {"quantity": "the permittivity between fields of ±1 MV/cm normal to the film", "methods_and_checks": ["DFT in VASP at 0 K, in small ordered cells, from structures that the learned potential PET-MAD proposed. Each functional has its own relaxations. Of the checks against measurements that bear on such cells, r²SCAN+rVV10 passed none and missed 1, as the members' records say."], "agreement": {"margin": 4.6, "all methods": {"on_each_pair's_order": {"agree": 2, "disagree": 1}}, "LDA against r²SCAN+rVV10": {"on_each_pair's_order": {"agree": 2, "disagree": 1}, "mean_difference": 69.0, "mean_absolute_difference_as_percent_of_the_mean_size": 109.2}}}, {"quantity": "the gap, in eV", "methods_and_checks": ["DFT in VASP at 0 K, in small ordered cells, from structures that the learned potential PET-MAD proposed. Each functional has its own relaxations, but for the hybrids and any G₀W₀, which are on the r²SCAN+rVV10 structures. Of the checks against measurements that bear on such cells, HSE06 passed 1 and missed none, as the members' records say."], "agreement": {"margin": 0.02, "all methods": {"on_each_pair's_order": {"agree": 3, "disagree": 0}}, "LDA against r²SCAN+rVV10": {"on_each_pair's_order": {"agree": 3, "disagree": 0}, "mean_difference": -0.39, "mean_absolute_difference_as_percent_of_the_mean_size": 15.1}, "HSE06 against r²SCAN+rVV10": {"on_each_pair's_order": {"agree": 3, "disagree": 0}, "mean_difference": 1.15, "mean_absolute_difference_as_percent_of_the_mean_size": 44.3}, "dielectric-dependent hybrid against r²SCAN+rVV10": {"on_each_pair's_order": {"agree": 3, "disagree": 0}, "mean_difference": 1.13, "mean_absolute_difference_as_percent_of_the_mean_size": 43.5}}}]}